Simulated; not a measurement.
{"formula": "VCrAlC", "space_group": "R3m", "property": "relaxed structure and formation energy", "method": {"name": "r²SCAN", "program": "dft", "known_error": "On magnetic metals in our tests, it missed measured formation enthalpies by 0.08 eV per atom and volumes by 2% on average. Its competing phases and elements may have used any of our builds. Put on one zero, their energies agreed within 0.13 meV per atom in nine of ten, but about one magnetic run in fifty ended in another state."}, "notes": ["A learned potential took the relaxation's first steps, and DFT finished it. No distortion of lower symmetry was looked for, except any that an order of spins or orbitals brings, so the crystal may be unstable against one.", "The hull is built from a list of measured and predicted phases of these elements, in the same method. Most of those were relaxed by a learned potential and then loosely by DFT, which in a few left the potential's cell as it was.", "In our tests the cohesive energies of 22 transition metals missed by 0.4 eV per atom on average, and a compound carries its elements' errors in proportion.", "The states at the Fermi level are averaged over about 0.1 eV.", "The formation energy is relative to bcc V, antiferromagnetic bcc Cr, fcc Al and graphite.", "r²SCAN puts the magnetic metals Cr, Fe and Co too low in energy beside many of their compounds, so one that has been made can seem unstable, most of all where that element is among its competing phases. In our tests, the formation energies of CoSb, Co₂P, Zr₂Co, HfCo₂, FeGe, FeSi and Cr₃Si lay about 0.1 to 0.2 eV per atom above measured ones, but those of Pt's alloys with Cr or Fe (CrPt₃, FePt, FePt₃ and Fe₃Pt) lay about as far below.", "r²SCAN can give a metal moments that are too large, or that the real one lacks, and can choose the wrong order."], "caution": "Some of these results are doubtful; see the notes after them.", "values": {"formation_energy_eV_per_atom": -0.329, "energy_above_hull_meV_per_atom": 91, "cohesive_energy_eV_per_atom": 5.17, "band_gap_eV": 0.0, "states_at_fermi_level_per_eV_per_atom": 0.55, "unenhanced_sommerfeld_coefficient_mJ_per_K2_per_mol_of_atoms": 1.29, "density_g_per_cm3": 5.06, "volume_Å3_per_atom": 11.63, "magnetic_order": "antiferromagnetic", "kind_of_order_is_decided_in_this_method": true, "net_moment_μB_per_formula_unit": 0.0, "dimensions_of_bonding": 3, "is_polar": true, "nearest_neighbours_Å": {"Cr–C": 1.98, "V–C": 2.0, "Cr–Al": 2.71}, "neighbours": {"V": "3 C at 2.00 Å, 3 Al at 2.73 Å, 3 Cr at 2.76 Å and 6 V at 2.87 Å", "Cr": "3 C at 1.98 Å, 3 Al at 2.71 Å, 3 V at 2.76 Å and 6 Cr at 2.87 Å", "Al": "3 Cr at 2.71 Å, 3 V at 2.73 Å and 6 Al at 2.87 Å", "C": "3 Cr at 1.98 Å and 3 V at 2.00 Å [CCr₃V₃ octahedron]"}, "lowest_mixture_of_other_formulas": [{"formula": "V6C5", "space_group": "P3_112", "share_of_atoms": 0.418, "formation_energy_eV_per_atom": -0.662, "structure_is_from": "the Materials Project"}, {"formula": "CrAl", "space_group": "Pm-3m", "share_of_atoms": 0.413, "formation_energy_eV_per_atom": -0.232, "structure_is_by_analogy": true}, {"formula": "VCr2AlC2", "space_group": "P6_3/mmc", "share_of_atoms": 0.13, "formation_energy_eV_per_atom": -0.304, "structure_is_from": "our own calculations"}, {"formula": "Al4C3", "space_group": "R-3m", "share_of_atoms": 0.038, "formation_energy_eV_per_atom": -0.22, "structure_is_from": "the Materials Project"}], "energy_above_that_mixture_meV_per_atom": 91}, "structure": {"cell": {"a": 2.872, "c": 19.549}, "sites": [["V", "3a", 0, 0, 0], ["Cr", "3a", 0, 0, 0.2202], ["Al", "3a", 0, 0, 0.444], ["C", "3a", 0, 0, 0.6091]], "relaxed_in": "r²SCAN", "before_relaxation": {"source": "a calculated one from the Alexandria database", "space_group": "R3m", "cell": {"a": 2.88, "c": 19.369}, "sites": [["V", "3a", 0, 0, 0], ["Cr", "3a", 0, 0, 0.2203], ["Al", "3a", 0, 0, 0.4455], ["C", "3a", 0, 0, 0.6078]]}}, "notes_on_the_results": {"notes": ["Through its 3 C, V shares edges with 3 Cr, and corners with 6 V (V–C–V 92°) and 3 Cr. Through its 3 C, Cr shares edges with 3 V, and corners with 3 V and 6 Cr (Cr–C–Cr 93°). That count leaves out Al.", "Another structure of this formula, one from the Materials Project in space group P-3m1, lies 16 meV per atom below the crystal. That structure has a formation energy of −0.346 eV per atom and 11.6 Å³ per atom, and is listed with 8 atoms in its primitive cell. On its own mesh of k-points, that structure's gap is zero in r²SCAN.", "A non-collinear magnetic order, of which none was calculated, is likely to be lower.", "In its magnetic order, a distortion strains the crystal by up to 0.2% and shifts atoms by up to 0.01 Å, which is averaged out in the structure that is given."]}, "run_times": {"relaxation_and_ground_state": ["The learned potential PET-OMat, first guess at the structure, which DFT may not use (4 atoms): 12 s on 4 vCPUs (AMD EPYC).", "r²SCAN single point, 14 runs: from 5 s (4 atoms, 784 k-points, light settings) to 32 s (8 atoms, 392 k-points, spin-polarised, light settings) on 4 vCPUs (Intel Xeon), summing to 3.7 min.", "r²SCAN single point, 11 runs (spin-polarised): from 7 s (16 atoms, 200 k-points, light settings) to 2.9 min (16 atoms, 1,568 k-points) on 16 vCPUs, summing to 8.2 min.", "r²SCAN relaxation, 7 runs (4 atoms): from 16 s (1,024 k-points, 5 steps) to 46 s (1,024 k-points, spin-polarised, 8 steps) on 4 vCPUs (Intel Xeon), summing to 3.9 min.", "r²SCAN relaxation, 6 runs (spin-polarised): from 17 s (16 atoms, 224 k-points, 7 steps) to 34 s (4 atoms, 6,125 k-points, 5 steps) on 16 vCPUs, summing to 2.8 min.", "r²SCAN single point with band energies (16 atoms, 1,568 k-points, bands at 333 k-points, spin-polarised): 3.8 min on 16 vCPUs (Intel Xeon).", "Together these used 4.5 vCPU-hours."]}}